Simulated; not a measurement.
{"formula": "ZrPdSn", "space_group": "Pnma", "property": "electric field gradients and quadrupole couplings", "method": {"name": "r²SCAN", "program": "our DFT code", "known_error": "In our tests on 74 crystals, 83 quadrupole couplings of various elements lay typically 10% from the measured ones, and within 25% four times in five, though small ones can be far off."}, "notes": ["The gradients are for atoms at rest. Vzz is the tensor's principal value of largest size. A coupling is the size of eQVzz/h, for the isotope's tabulated quadrupole moment Q (Stone, IAEA, INDC(NDS)-0833, 2021).", "Spin–orbit coupling is left out, which can move the gradients at and beside Sn. In our tests it moved some heavy elements' by next to nothing, and Bi's in Bi₂Se₃ by over half.", "The gradient at Pd is what is left of large parts that cancel. In our repeats of gradients over 0.3 × 10²¹ V/m² that passed our other checks, our DFT code's and VASP's sizes differed by over a quarter at 3 of 36 sites of Pd and 12 of 55 of Pt."], "caution": "Some of these results are doubtful; see the notes after them.", "structure": {"cell": {"a": 6.993, "b": 4.255, "c": 7.987}, "sites": [["Zr", "4c", -0.0248, 0.25, 0.1997], ["Pd", "4c", 0.3632, 0.25, 0.9363], ["Sn", "4c", 0.2513, 0.25, 0.6137]], "relaxed_in": "r²SCAN", "starting_structure": "a guess, made by putting other elements into another crystal's structure, and relaxing or resizing it with learned potentials"}, "values": {"sites": {"Zr": {"Vzz_1e21_V_per_m2": -3.17, "asymmetry": 0.46, "isotope": "91Zr", "quadrupole_coupling_size_MHz": 13.5, "highest_NQR_line_MHz": 3.89}, "Pd": {"Vzz_1e21_V_per_m2": -1.74, "asymmetry": 0.53, "Vzz_axis": "at 55° to its shortest bond (to Sn)", "isotope": "105Pd", "quadrupole_coupling_size_MHz": 27.8, "highest_NQR_line_MHz": 7.95}, "Sn": {"Vzz_1e21_V_per_m2": 7.88, "asymmetry": 0.12}}}, "ground_state": {"method": "r²SCAN", "program": "our DFT code", "energy_above_hull_meV_per_atom": 139, "magnetic_order": "none"}, "notes_on_the_results": {"notes": ["By Löwdin's projections, Pd's d orbitals hold 9.31 electrons, and dxy + dx²−y² − (dxz + dyz)/2 − dz² is 0.00, with z along the axis of Vzz. These counts move charge from anions to cations, so they compare only between sites with like neighbours, and to about 0.03 electron. A positive imbalance makes Vzz more positive, but uneven p orbitals, which aren't counted, often outweigh it.", "At Zr and Sn, a coarser mesh of k-points may change the gradient by up to a quarter, or by 0.04 × 10²¹ V/m² where it is small.", "The remaining notes are on the crystal's structure and ground state.", "The crystal's relaxation moved far from the starting structure.", "The crystal lies 139 meV per atom above another structure of this formula, one from the Materials Project in space group F-43m."]}, "run_times": {"this_property": ["Our DFT code, r²SCAN single point with electric field gradients, 2 runs (12 atoms): 11 s (400 k-points) and 14 s (792 k-points) on 16 vCPUs (AMD EPYC).", "Our DFT code, r²SCAN single point (12 atoms, 400 k-points): 13 s on 16 vCPUs (AMD EPYC).", "Together these used 10 vCPU-minutes."]}}